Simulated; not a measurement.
{"formula": "KSbSe2", "space_group": "P-1", "property": "the band gap in LAK, TASK, mTASK or HLE17, semilocal stand-ins for a hybrid", "method": {"name": "a meta-GGA made for gaps, starting from the crystal as relaxed in r²SCAN+rVV10", "program": "VASP 6.6.1", "settings": {"functional": "LAK"}, "run_in": "LAK", "in_general": "Each meta-GGA is self-consistent on the ground state's structure and magnetic order, without spin–orbit coupling. Against measured gaps, our mean signed errors for s–p semiconductors and for insulators over 4.5 eV were: TASK +0.1 and −0.5 eV, mTASK +0.4 and +0.5, LAK −0.2 and −2.4, HLE17 −0.3 and −1.7, and r²SCAN −0.6 and −2.5. All were low for oxides with empty d shells, and TASK averaged −0.7 in oxides and fluorides. VASP gives the levels, and our own scripts find the band edges. Any check in GPAW calls Libxc through a wrapper of our own for LAK and HLE17, and makes some of its PAW files afresh."}, "structure": {"cell": {"a": 6.435, "b": 6.435, "c": 12.427, "alpha": 99.34, "beta": 99.13, "gamma": 103.32}, "sites": [["K", "2i", 0.063, 0.3236, 0.1538], ["K", "2i", 0.4125, 0.7244, 0.5868], ["Sb", "2i", 0.0772, 0.1989, 0.65], ["Sb", "2i", 0.4897, 0.7742, 0.087], ["Se", "2i", 0.0681, 0.216, 0.4066], ["Se", "2i", 0.1009, 0.2142, 0.8796], ["Se", "2i", 0.4757, 0.8155, 0.8628], ["Se", "2i", 0.493, 0.2524, 0.6753]], "relaxed_in": "r²SCAN+rVV10", "starting_structure": "a measured one from the Crystallography Open Database"}, "values": {"band_gap_in_LAK_in_eV": 1.8, "excess_of_the_least_direct_gap_over_the_band_gap_in_LAK_in_eV": 0.06}, "notes_on_the_results": {"notes": ["Band gap in LAK, by VASP, on the structure that r²SCAN+rVV10 gave: 1.80 eV, indirect, from the zone-boundary point k = (0, 0.5, 0) to a point near k = (−0.48, 0.2, 0.3). The least direct gap is 1.86 eV, at a point near k = (−0.48, 0.46, 0.11). Here k is in the reciprocal axes of the conventional cell.", "Band gap in r²SCAN+rVV10 itself, by our DFT code in the ground state: 1.64 eV, indirect, from the zone-boundary point k = (0, 0.5, 0) to a point near k = (−0.49, 0.15, 0.32)."]}, "run_times": {"this_calculation": ["VASP, LAK ground state and band-edge search (16 atoms, 24 k-points): 14 min on 16 vCPUs (Intel Xeon)."]}}